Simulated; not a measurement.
{"formula": "Ba2Pd2In", "space_group": "C2/c", "property": "electric field gradients and quadrupole couplings", "method": {"name": "r²SCAN", "program": "our DFT code", "known_error": "In our tests on 74 crystals, 83 quadrupole couplings of various elements lay typically 10% from the measured ones, and within 25% four times in five, though small ones can be far off."}, "notes": ["The gradients are for atoms at rest. Vzz is the tensor's principal value of largest size. A coupling is the size of eQVzz/h, for the isotope's tabulated quadrupole moment Q (Stone, IAEA, INDC(NDS)-0833, 2021).", "Spin–orbit coupling is left out, which can move the gradients at and beside In. In our tests it moved some heavy elements' by next to nothing, and Bi's in Bi₂Se₃ by over half.", "The gradient at Pd is what is left of large parts that cancel. In our repeats of gradients over 0.3 × 10²¹ V/m² that passed our other checks, our DFT code's and VASP's sizes differed by over a quarter at 3 of 36 sites of Pd and 12 of 55 of Pt."], "caution": "Some of these results are doubtful; see the notes after them.", "structure": {"cell": {"a": 10.87, "b": 6.345, "c": 8.444, "beta": 103.81}, "sites": [["Ba", "8f", 0.1468, 0.1415, 0.1448], ["Pd", "8f", 0.1344, 0.3637, 0.5033], ["In", "4e", 0, 0.6246, 0.25]], "relaxed_in": "r²SCAN", "starting_structure": "a calculated one, made by putting other elements into a structure from the Materials Project or the Crystallography Open Database and relaxing it with the learned potential PET-OMat"}, "values": {"sites": {"Ba": {"Vzz_1e21_V_per_m2": -10.3, "asymmetry": 0.88, "isotope": "137Ba", "quadrupole_coupling_size_MHz": 58.6, "highest_NQR_line_MHz": 32.9}, "Pd": {"Vzz_1e21_V_per_m2": 11.0, "asymmetry": 0.44, "isotope": "105Pd", "quadrupole_coupling_size_MHz": 176, "highest_NQR_line_MHz": 51.0}, "In": {"Vzz_1e21_V_per_m2": -3.56, "asymmetry": 0.08, "Vzz_axis": "at 24° to its shortest bond (to Pd)", "isotope": "115In", "quadrupole_coupling_size_MHz": 66.4, "highest_NQR_line_MHz": 11.1}}}, "ground_state": {"method": "r²SCAN", "program": "our DFT code", "energy_above_hull_meV_per_atom": 0, "magnetic_order": "none"}, "notes_on_the_results": {"notes": ["By Löwdin's projections, In's p orbital along the axis of Vzz holds 0.74 electrons, and the two across it 0.71 each on average. These counts move charge from anions to cations, so they compare only between sites with like neighbours, and to about 0.03 electron. In our tests an imbalance of under 0.2 electron followed the gradient poorly.", "At Ba and Pd, a coarser mesh of k-points may change the gradient by up to a quarter, or by 0.04 × 10²¹ V/m² where it is small.", "Where the asymmetry is near 1, Vzz's sign and axis say little."]}, "run_times": {"this_property": ["Our DFT code, r²SCAN single point with electric field gradients, 2 runs (10 atoms): 23 s (700 k-points) and 46 s (1,521 k-points) on 16 vCPUs (AMD EPYC).", "Our DFT code, r²SCAN single point (10 atoms, 300 k-points): 15 s on 16 vCPUs (AMD EPYC).", "Together these used 22 vCPU-minutes."]}}